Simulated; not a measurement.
{"material": "amorphous SiO₂/largely crystalline HfO₂ with an oxide layer of 75% Po and 25% Ga", "family": "dipole layers between amorphous silica and largely crystalline hafnia", "design": {"dopant": "Po", "codopant": "Ga", "share": 25}, "added_cations_1e14_per_cm2": {"Ga": 1.81, "Po": 5.44}, "method": "Learned potentials made this structure. NEP89 quenched the two films, and PET-MAD relaxed them, and then, with every mass set to 25 u, melted the middle of the stack at 5000 K, held it at 3200 K for 4.5 ps, cooled it to 1400 K in 9 ps and then to 100 K, and relaxed it. r²SCAN at 500 eV (PAW, Γ point, dipole correction) then relaxed it for up to 12 steps, towards 0.12 eV/Å. Atoms tagged 0 stayed where the potentials put them, and those tagged 2 moved as one body. The undoped stacks' and crystalline oxides' values were calculated beforehand in the DFT code, with the same PAW files. A threshold shift is the vacuum step of a blank, which is the same stack with a layer of HfO₂, less this stack's.", "check_against_measurements": "This method missed its check: for six elements, differences between mean shifts were 0.32 V off, where 0.25 was allowed and predicting no change gives 0.44. That supports a large change's direction, and not its size. The other quantities are unchecked. No measured shift was compared for Ga. No measured shift was compared for Po.", "limits": "There is no silicon channel, gate metal or fixed charge, and the layer was put at the interface by hand. The potentials have no explicit long-range electrostatics. PET-MAD's energies favour large dipoles more than r²SCAN's do, so it probably exaggerates differences between layers. The slab's free faces can set its gap. The melt's height is fixed by an assumed volume for each oxide, which the added thickness mostly repeats.", "note": "This is one small glass. Its step scatters from glass to glass by 0.6 to 1.2 V, depending on the layer, so only the mean of many is a prediction. A state's shares are as the DFT code divides it among the atoms, and another division would give other shares.", "zero_of_the_shifts": "The blank only adds HfO₂ to HfO₂, which should shift nothing, yet its vacuum step lies 0.26 ± 0.05 V from that of the stack with no layer, for an unknown cause. So the zero of these shifts is unsure by about that much, and those from the blank were mostly more negative than the measured ones.", "threshold_shift_of_all_cells_V": {"mean": -0.705, "standard_error": 0.066, "cells": 123, "mean_from_the_stack_with_no_layer": -0.446}, "r2SCAN": {"vacuum_step_hafnia_less_silica_eV": 0.001, "slab_gap_eV": 1.889, "highest_filled_state_shares": {"Si": 0.0, "O": 0.95, "Hf": 0.05, "Ga": 0.0, "Po": 0.0}, "lowest_empty_state_shares": {"Si": 0.55, "O": 0.44, "Hf": 0.0, "Ga": 0.0, "Po": 0.0}, "threshold_shift_V": -1.393, "largest_force_left_eV_per_angstrom": 0.413, "dopants": {"Ga": {"effective_coordination_number": 3.8, "oxygen_bond_angstrom": 1.827, "share_of_its_oxygens_on_Si": 0.5, "share_of_its_oxygens_on_Hf": 0.38}, "Po": {"effective_coordination_number": 4.11, "oxygen_bond_angstrom": 2.13, "share_of_its_oxygens_on_Si": 0.24, "share_of_its_oxygens_on_Hf": 0.57}}, "Si_O_Si_bridges": 40, "oxygens_on_one_Si": 15, "O_O_bonds": 0}, "structure_from_the_learned_potentials": {"cell_angstrom": [10.5, 10.5, 29.0], "elements": "Si O O O O O O O O O Si Si O Si O O O O O Si O O Si Si Si O O Si O O O O O Si Si Si Si O O O Si O Si O O Si O Si O O O O O O O Si Si O O Si O Si Si O O Si O O O O O Si Hf Hf O Hf Hf O O O Hf O Hf O O O O O O O O O O O Hf Hf O O O O O O O O O O O Hf O O O Hf O Hf Hf O Hf O O Hf O Hf Hf O O Hf O O Hf O O Hf Hf O Hf O O O Hf O Hf O O Hf O O O O Ga O O Po Po Po O Ga O O Po O O O Po O O O Po", "tags": "01001000000011111010000110011010001111010101011010101011001001100001111011121212221222222221112211222112122112121211121212221112211121211112122111111111111111111111111", "positions_angstrom": [[1.001, 0.464, 6.002], [1.194, 9.253, 9.505], [0.733, 9.462, 5.375], [10.414, 1.648, 5.66], [2.797, 7.928, 10.969], [9.079, 9.995, 8.339], [3.467, 5.588, 7.214], [7.79, 6.24, 5.014], [2.524, 7.428, 5.388], [0.857, 7.606, 7.326], [3.625, 1.691, 6.465], [9.263, 5.832, 5.596], [2.743, 2.845, 11.488], [6.433, 2.986, 16.687], [8.376, 2.387, 14.265], [0.6, 3.735, 10.194], [7.92, 6.59, 10.801], [1.061, 4.887, 7.563], [4.161, 1.245, 12.886], [0.24, 6.236, 7.956], [2.949, 3.075, 6.952], [9.174, 3.035, 7.693], [0.988, 7.881, 5.724], [9.764, 3.654, 11.08], [2.121, 4.102, 10.71], [4.939, 6.402, 5.065], [7.831, 2.153, 5.635], [3.592, 1.449, 11.429], [0.043, 6.356, 9.509], [4.55, 7.909, 7.146], [4.721, 1.442, 10.193], [6.599, 3.22, 7.693], [0.977, 0.293, 7.607], [2.572, 4.368, 7.826], [9.691, 0.818, 11.72], [0.103, 10.283, 8.899], [1.931, 7.027, 12.01], [7.474, 9.105, 10.189], [10.41, 6.859, 5.004], [6.241, 8.095, 12.17], [3.802, 6.824, 6.18], [6.603, 2.962, 12.671], [9.294, 2.764, 6.07], [8.299, 3.526, 10.159], [5.089, 1.95, 5.798], [6.786, 7.707, 10.711], [2.984, 4.235, 9.356], [7.906, 3.385, 8.67], [2.571, 0.232, 11.066], [3.947, 0.714, 7.699], [10.127, 0.718, 10.162], [9.305, 6.053, 7.22], [9.949, 2.398, 12.041], [6.349, 5.993, 7.175], [2.131, 5.429, 11.616], [7.287, 1.618, 13.247], [7.565, 9.588, 8.669], [6.233, 4.165, 5.239], [0.381, 7.452, 12.063], [6.339, 5.727, 5.569], [6.504, 0.295, 8.444], [4.88, 0.365, 8.97], [2.667, 9.343, 10.23], [2.498, 0.951, 5.554], [7.126, 8.416, 7.65], [6.422, 2.822, 6.106], [9.533, 4.225, 5.344], [2.866, 2.893, 15.107], [5.774, 7.195, 9.501], [6.338, 0.545, 14.035], [4.127, 9.501, 9.462], [5.906, 7.376, 7.881], [4.188, 0.948, 14.84], [8.85, 8.163, 19.799], [5.278, 9.038, 18.431], [8.918, 6.963, 23.568], [3.59, 10.466, 18.36], [1.915, 8.217, 21.983], [5.596, 6.596, 17.982], [1.918, 0.242, 22.178], [3.667, 9.629, 22.467], [5.417, 8.217, 21.985], [7.19, 5.452, 18.653], [0.17, 5.813, 23.991], [3.667, 3.006, 23.938], [8.918, 5.49, 22.182], [0.167, 8.253, 23.94], [5.416, 2.966, 21.982], [7.163, 3.005, 23.937], [7.167, 8.255, 23.943], [3.669, 0.566, 23.992], [5.841, 3.767, 18.04], [2.768, 1.678, 17.953], [9.552, 4.911, 12.011], [3.668, 4.378, 22.467], [0.167, 9.628, 22.47], [9.08, 9.362, 18.079], [2.289, 0.009, 14.63], [0.168, 3.004, 23.936], [7.166, 0.566, 23.996], [1.918, 2.968, 21.982], [3.342, 6.788, 19.843], [0.056, 9.24, 20.387], [3.668, 5.815, 23.994], [3.76, 4.108, 20.284], [8.916, 8.217, 21.985], [5.419, 0.241, 22.178], [1.792, 8.354, 19.823], [5.181, 2.398, 15.865], [5.416, 5.492, 22.178], [5.18, 1.163, 19.095], [7.167, 9.628, 22.472], [1.743, 5.238, 15.254], [1.919, 6.962, 23.565], [5.436, 2.969, 19.908], [4.713, 8.969, 14.484], [5.187, 7.704, 19.892], [8.916, 0.241, 22.182], [7.499, 1.85, 17.046], [5.418, 1.713, 23.565], [6.974, 4.319, 15.903], [8.917, 1.713, 23.567], [5.417, 6.963, 23.568], [7.166, 5.816, 23.992], [2.06, 9.245, 18.118], [2.703, 8.445, 14.969], [7.002, 9.355, 16.401], [0.168, 0.565, 23.992], [1.918, 1.714, 23.565], [0.272, 4.271, 20.389], [0.715, 6.729, 19.457], [1.953, 5.176, 19.721], [7.166, 4.378, 22.467], [7.489, 1.829, 19.868], [0.168, 4.378, 22.466], [2.586, 7.294, 13.442], [6.998, 4.256, 20.357], [7.331, 9.418, 20.307], [9.168, 3.051, 19.759], [1.92, 5.492, 22.175], [5.303, 8.096, 16.588], [3.663, 8.256, 23.937], [8.916, 2.967, 21.983], [6.647, 8.956, 13.917], [10.429, 1.898, 18.888], [3.63, 9.409, 20.327], [0.158, 10.426, 12.647], [8.686, 9.313, 14.33], [9.676, 6.571, 11.099], [6.787, 7.287, 15.182], [7.073, 6.869, 20.145], [0.055, 10.439, 14.705], [3.382, 4.574, 16.267], [7.136, 0.327, 18.496], [8.516, 6.907, 18.111], [1.17, 2.416, 17.722], [2.007, 4.291, 17.862], [3.537, 7.125, 16.211], [0.757, 3.596, 14.484], [4.205, 10.107, 16.482], [0.34, 2.448, 16.076], [8.724, 4.251, 18.333], [8.682, 8.119, 16.367], [0.643, 8.614, 15.324], [8.114, 0.685, 12.134], [9.626, 4.817, 14.86], [7.789, 4.401, 14.008]]}, "structure_after_r2SCAN": {"cell_angstrom": [10.5, 10.5, 29.0], "elements": "Si O O O O O O O O O Si Si O Si O O O O O Si O O Si Si Si O O Si O O O O O Si Si Si Si O O O Si O Si O O Si O Si O O O O O O O Si Si O O Si O Si Si O O Si O O O O O Si Hf Hf O Hf Hf O O O Hf O Hf O O O O O O O O O O O Hf Hf O O O O O O O O O O O Hf O O O Hf O Hf Hf O Hf O O Hf O Hf Hf O O Hf O O Hf O O Hf Hf O Hf O O O Hf O Hf O O Hf O O O O Ga O O Po Po Po O Ga O O Po O O O Po O O O Po", "tags": "01001000000011111010000110011010001111010101011010101011001001100001111011121212221222222221112211222112122112121211121212221112211121211112122111111111111111111111111", "positions_angstrom": [[1.001, 0.464, 6.002], [1.213, 9.189, 9.483], [0.733, 9.462, 5.375], [10.414, 1.648, 5.66], [2.79, 7.942, 11.112], [9.079, 9.995, 8.339], [3.467, 5.588, 7.214], [7.79, 6.24, 5.014], [2.524, 7.428, 5.388], [0.857, 7.606, 7.326], [3.625, 1.691, 6.465], [9.263, 5.832, 5.596], [2.795, 2.807, 11.514], [6.315, 2.12, 16.731], [8.427, 1.986, 14.304], [0.602, 3.671, 10.25], [8.074, 6.529, 10.373], [1.061, 4.887, 7.563], [4.144, 1.031, 12.879], [0.24, 6.236, 7.956], [2.949, 3.075, 6.952], [9.174, 3.035, 7.693], [0.988, 7.881, 5.724], [9.752, 3.608, 11.123], [2.132, 4.052, 10.731], [4.939, 6.402, 5.065], [7.831, 2.153, 5.635], [3.592, 1.386, 11.436], [0.171, 6.332, 9.518], [4.55, 7.909, 7.146], [4.723, 1.396, 10.209], [6.599, 3.22, 7.693], [0.977, 0.293, 7.607], [2.572, 4.368, 7.826], [9.767, 0.732, 11.752], [0.125, 10.243, 8.9], [1.935, 6.958, 12.104], [7.414, 9.069, 10.179], [10.41, 6.859, 5.004], [6.523, 7.692, 12.174], [3.802, 6.824, 6.18], [6.536, 2.586, 12.849], [9.294, 2.764, 6.07], [8.32, 3.421, 10.163], [5.089, 1.95, 5.798], [6.89, 7.574, 10.621], [2.966, 4.198, 9.357], [7.906, 3.385, 8.67], [2.533, 0.221, 11.03], [3.947, 0.714, 7.699], [10.204, 0.659, 10.189], [9.305, 6.053, 7.22], [9.918, 2.331, 12.067], [6.349, 5.993, 7.175], [2.136, 5.385, 11.618], [7.336, 1.241, 13.276], [7.565, 9.588, 8.669], [6.233, 4.165, 5.239], [0.374, 7.38, 12.112], [6.339, 5.727, 5.569], [6.504, 0.295, 8.444], [4.87, 0.333, 8.974], [2.659, 9.296, 10.263], [2.498, 0.951, 5.554], [7.126, 8.416, 7.65], [6.422, 2.822, 6.106], [9.533, 4.225, 5.344], [2.719, 2.431, 15.06], [5.752, 7.157, 9.49], [6.454, 0.064, 13.979], [4.11, 9.466, 9.469], [5.906, 7.376, 7.881], [4.237, 0.187, 14.649], [8.88, 7.272, 19.811], [5.414, 8.098, 18.463], [9.019, 5.932, 23.611], [3.619, 9.454, 18.356], [2.015, 7.186, 22.027], [5.607, 5.626, 18.036], [2.018, -0.789, 22.222], [3.768, 8.598, 22.511], [5.517, 7.186, 22.029], [7.266, 4.513, 18.672], [0.271, 4.782, 24.035], [3.768, 1.975, 23.982], [9.018, 4.459, 22.225], [0.268, 7.222, 23.984], [5.516, 1.935, 22.026], [7.264, 1.974, 23.981], [7.267, 7.224, 23.986], [3.769, -0.465, 24.035], [5.854, 2.871, 18.137], [2.52, 0.445, 17.835], [9.492, 4.872, 12.03], [3.768, 3.347, 22.51], [0.268, 8.596, 22.513], [9.127, 8.553, 18.059], [2.285, -0.553, 14.688], [0.268, 1.973, 23.98], [7.267, -0.466, 24.04], [2.018, 1.936, 22.026], [3.476, 5.758, 19.94], [0.157, 8.185, 20.379], [3.768, 4.784, 24.038], [3.866, 3.075, 20.346], [9.017, 7.186, 22.029], [5.52, -0.79, 22.221], [1.893, 7.276, 19.848], [5.001, 1.562, 15.983], [5.517, 4.461, 22.222], [5.178, 0.235, 18.989], [7.267, 8.597, 22.515], [1.561, 4.717, 15.705], [2.019, 5.931, 23.609], [5.547, 1.959, 19.972], [4.708, 8.719, 14.19], [5.248, 6.758, 19.951], [9.017, -0.79, 22.226], [7.395, 0.974, 16.997], [5.518, 0.682, 23.609], [6.776, 3.542, 15.994], [9.018, 0.682, 23.61], [5.517, 5.932, 23.611], [7.266, 4.785, 24.035], [2.283, 7.985, 18.047], [2.709, 7.949, 15.316], [7.025, 8.528, 16.352], [0.268, -0.466, 24.036], [2.019, 0.683, 23.609], [0.365, 3.216, 20.427], [0.875, 5.654, 19.43], [2.066, 4.106, 19.84], [7.266, 3.347, 22.51], [7.507, 0.88, 19.862], [0.269, 3.347, 22.51], [2.506, 7.071, 13.582], [7.111, 3.292, 20.381], [7.427, 8.513, 20.303], [9.187, 2.142, 19.811], [2.021, 4.461, 22.219], [5.471, 7.08, 16.657], [3.764, 7.225, 23.981], [9.017, 1.936, 22.027], [6.685, 8.441, 14.006], [10.297, 0.942, 18.806], [3.717, 8.405, 20.335], [0.222, 10.385, 12.729], [8.759, 8.831, 14.379], [9.727, 6.495, 11.072], [6.774, 6.525, 15.046], [7.174, 5.925, 20.155], [0.057, 9.949, 14.753], [3.314, 3.857, 16.325], [7.157, -0.587, 18.457], [8.455, 6.118, 18.006], [1.108, 1.517, 17.73], [2.144, 3.23, 17.975], [3.759, 6.314, 15.993], [0.556, 3.238, 14.703], [4.179, 9.019, 16.465], [0.247, 1.846, 16.099], [8.838, 3.406, 18.378], [8.832, 7.383, 16.337], [0.628, 8.132, 15.524], [8.193, 0.489, 12.073], [9.428, 4.464, 15.11], [7.63, 3.973, 14.193]]}, "run_times": ["melt and quench of 2 cells with the learned potential PET-MAD, 64 runs (167 atoms): 2,151 to 11,276 s each on 4 vCPUs (AMD EPYC, Intel Xeon).", "r²SCAN relaxation, 127 runs (167 atoms): 520 to 3,984 s each on 16 vCPUs (AMD EPYC, Intel Xeon).", "HSE06 single point, 4 runs (167 atoms): 663 to 1,108 s each on 16 vCPUs (AMD EPYC, Intel Xeon)."]}